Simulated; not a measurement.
{"formula": "LaPSe4", "space_group": "P2_1/m", "property": "orbital make-up of the electronic states", "method": {"name": "r²SCAN+rVV10, with Löwdin's projections of the states", "program": "our DFT code", "known_error": "In our tests on 61 crystals, our DFT code and VASP agreed within 0.05 eV on a centre and 1 point on a share nine times in ten, but another choice of orbitals often changes a share by 10 to 60% of itself, and typically moves a centre by 0.1 eV, or by 0.3 for an early metal's d and 0.7 for a metal's p."}, "notes": ["Our DFT code projects the states on free atoms' orbitals, made orthogonal by Löwdin's method, and our own script averages over energy, so counts and shares are approximate.", "A shell's centre is the mean energy of the middle 80% of its filled states, over all its element's atoms, and its marks are the means around their 10% and 90% points. Its count includes its share of the bonds, so a formally empty shell has one too.", "Energies are from the valence-band top, and states are counted down to −12 eV, or −17 for La 5d, P 3p and Se 4p. A shell may have gaps between its marks, so its centre is a mean and needn't be a level. Weight in a distant band can pull a mark far out, and the centre too.", "The shares of the highest filled and the lowest empty state are means over any states that are degenerate with them. Those within 0.3 eV can differ, since a flatter band nearby can outweigh that state.", "The rest of the states lies in shells that aren't named, such as most elements' outer s, or in no orbital, as between the atoms. Most metals' empty p shells aren't projected on, so their neighbours' counts and shares take in part of that weight.", "The d shell of La is wide enough to take in part of the neighbours' states, so its weight in the filled states can be too high.", "The f shell of La is empty in the free atom, so its count is mixed in from other states, and its weight in the filled states depends much on the projection.", "r²SCAN puts the empty f levels of La too low, so their share of the lowest empty states can be too high.", "These states are calculated without spin–orbit coupling, which would split Se 4p.", "The remaining notes are on the crystal's structure and ground state.", "The gap in r²SCAN+rVV10 is typically 20 to 30% too narrow, by our tests."], "caution": "The crystal's structure or ground state is in some doubt; see the notes after the results.", "structure": {"cell": {"a": 6.877, "b": 6.819, "c": 7.355, "beta": 93.87}, "sites": [["La", "2e", 0.2149, 0.25, 0.435], ["P", "2e", 0.705, 0.25, 0.2842], ["Se", "2e", 0.4435, 0.25, 0.1047], ["Se", "2e", 0.6469, 0.25, 0.5808], ["Se", "4f", 0.1039, 0.0037, 0.7639]], "relaxed_in": "r²SCAN+rVV10", "starting_structure": "a calculated one from the Open Quantum Materials Database"}, "values": {"filled_shells": {"La 5d": {"electrons_per_atom": 1.7, "centre_eV": null, "lower_mark_eV": null, "upper_mark_eV": -0.9}, "La 4f": {"electrons_per_atom": 0.2, "centre_eV": -1.16, "lower_mark_eV": -3.2, "upper_mark_eV": -0.3}, "P 3p": {"electrons_per_atom": 3.0, "centre_eV": null, "lower_mark_eV": null, "upper_mark_eV": -4.0}, "Se 4p": {"electrons_per_atom": 4.4, "centre_eV": -2.13, "lower_mark_eV": -5.5, "upper_mark_eV": -0.6}}, "shares_within_0.3_eV_of_the_valence_band_top_percent": {"Se 4p": 92, "La 4f": 2, "La 5d": 2, "P 3p": 1, "the rest": 3}, "shares_within_0.3_eV_of_the_conduction_band_bottom_percent": {"Se 4p": 36, "La 5d": 30, "La 4f": 5, "P 3p": 2, "the rest": 28}, "shares_of_the_highest_filled_state_percent": {"Se 4p": 94, "La 4f": 2, "La 5d": 1, "the rest": 3}, "shares_of_the_lowest_empty_state_percent": {"Se 4p": 39, "La 5d": 27, "P 3p": 4, "La 4f": 3, "the rest": 27}}, "ground_state": {"method": "r²SCAN+rVV10", "program": "our DFT code", "energy_above_hull_meV_per_atom": 37, "magnetic_order": "none"}, "notes_on_the_results": {"notes": ["Part of La 5d lies far down, among the s bands, which pull its lower mark down to −11.2 eV, and can pull its centre too, which comes out at −2.91 eV, so neither is given as a value.", "Part of P 3p lies far down, among the s bands, which pull its lower mark down to −12.7 eV, and can pull its centre too, which comes out at −6.54 eV, so neither is given as a value.", "The remaining notes are on the crystal's structure and ground state.", "The crystal's relaxation began in space group P-1 with 12 atoms in the primitive cell, and ended within 0.03 Å of the higher symmetry of space group P2_1/m.", "The crystal lies 37 meV per atom above another structure of this formula, one built by analogy with a form of LaPS₄, in space group I4_1/acd."]}, "run_times": {"this_property": ["Our DFT code, r²SCAN+rVV10 single point with density of states (12 atoms, 4×4×4 k-mesh, 8×8×8 k-mesh for the density of states): 52 s on 16 vCPUs (AMD EPYC)."]}}